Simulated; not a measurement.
{"kind": "a ferroelectric domain wall in a random alloy", "material": "Al₀.₉₁₇B₀.₀₈₃N", "phase": "wurtzite (P6₃mc), whose non-polar parent has flat hexagonal layers. That phase is assumed, and needn't be the stable one, nor switch in practice", "condition": "on its own relaxed lattice", "wall": "180° wall on (10-10), the zigzag inversion boundary IDB*", "method": "Plane-wave PAW DFT at 0 K, with no applied field and no zero-point energy, in the DFT code, whose builds are named with the runs below. The main method is r²SCAN+rVV10, on whose forces the structures were relaxed. The periodic cell has 216 sites and two walls, and is 24 Å long. It holds one random arrangement (number 2), with the guests spread evenly over the planes, and its lattice is the single domain's, relaxed in the host's shape. The wall's energy is the mean of four walls, from two cells in which the domains have changed places, so that the alloy's local preference for either domain cancels. One wall was then put at four places, 2.7 Å apart, which climbing elastic bands join, with the wall held flat, so that all the rows of atoms in one plane reverse together. A wall that moves row by row meets lower barriers. The learned potential PET-MAD proposed starts and steps. It relaxed 6 shaken copies of each single domain, 11 of each place of the wall and several starting paths for each band, and DFT tried the lowest. A copy of a single domain in which a row had reversed wasn't counted, though in a rich alloy one can be lower. The values in r²SCAN, PBEsol, LDA and HSE06 are single points on the main method's structures, stretched as each one's lattice of the pure host is, which tend to agree better than separate relaxations would. In a rich alloy the pure host's stretch leaves the other methods under stress. The DFT code's energies are on a shifted 2×2×1 k-mesh, at a cutoff of 540 eV (510 in HSE06). Its search for lower electronic states was on for each of those points, which were closed shells, without spin.", "numerical_checks": "One arrangement in a small cell is only a sample. Along one series of AlScN the wall's energy strayed from a smooth trend by up to about 20%. Barriers hold only for the cell that is named, since in AlN eight lone defects' effects on one changed by 100% of their mean size, on average, in a cell of twice the area.", "series": ["The 180° wall on (10-10), the zigzag inversion boundary IDB*, in AlN alloyed with B, in arrangement 2, changing the share of its Al that is replaced", "The 180° wall on (10-10), the zigzag inversion boundary IDB*, in AlN with about 8% of its Al replaced, in arrangement 2, changing the guests"], "lab_check": "No measured barrier or binding energy was found, nor any directly measured wall energy, so those are unchecked. The main method met five of six marks on walls' structure and gap, which were set beforehand. At GaN's (10-10) wall one domain's Ga layers lie 7.5 pm along c from the other's N layers, against a measured 8 ± 1 (7% less), and the wall expands by 4.7 pm, against 0 ± 4, which is the miss (1.7% of the planes' spacing; Labat et al., doi:10.1021/acsnano.5b03857). That plane is lower than (11-20), as is seen. The gap there is unchanged within 0.4%, where luminescence suggests a fall of 0.55% (arXiv:1607.04036). That met its mark only barely, so small changes of a gap shouldn't be trusted. In GaN with 31% Sc, the steps between facing columns are 2% larger for the metals, and 15% smaller for N, than those imaged in a film that its authors modelled at that share (arXiv:2312.08645).", "wall_energy_mJ_per_m2": {"r²SCAN+rVV10": 243, "r²SCAN": 230, "PBEsol": 240, "LDA": 254, "HSE06": 233}, "mean_barrier_of_the_three_steps_in_both_directions_mJ_per_m2": {"r²SCAN+rVV10": 484, "r²SCAN": 480, "PBEsol": 448, "LDA": 473, "HSE06": 477}, "agreement": "The methods agree on the sign of the wall's energy, and span 9% of the largest value. The methods agree on the sign of the mean barrier to one step of the wall, and span 7% of the largest value.", "frame": "The wall lies in the xy plane, with the domain A above it and B below, and a step moves it upwards, so that B grows. From the non-polar parent, A's cations are shifted against its anions towards +x, and B's towards −x, and at a 90° wall both towards +z as well. A row is a line of atoms along x.", "steps": [{"band": 1, "cations_in_the_rows_that_reverse": {"Al": 11, "B": 1}, "barrier_upwards_and_downwards_eV": {"r²SCAN+rVV10": [2.706, 2.945], "r²SCAN": [2.701, 2.953], "PBEsol": [2.492, 2.691], "LDA": [2.593, 2.785], "HSE06": [2.665, 2.908]}}, {"band": 2, "cations_in_the_rows_that_reverse": {"Al": 11, "B": 1}, "barrier_upwards_and_downwards_eV": {"r²SCAN+rVV10": [2.699, 2.679], "r²SCAN": [2.695, 2.667], "PBEsol": [2.473, 2.479], "LDA": [2.566, 2.577], "HSE06": [2.651, 2.636]}}, {"band": 3, "cations_in_the_rows_that_reverse": {"Al": 11, "B": 1}, "barrier_upwards_and_downwards_eV": {"r²SCAN+rVV10": [2.642, 2.658], "r²SCAN": [2.591, 2.638], "PBEsol": [2.546, 2.514], "LDA": [2.673, 2.605], "HSE06": [2.606, 2.626]}}], "in_r²SCAN+rVV10": {"lattice_Å": {"a": 3.062, "c": 4.909}, "shift_between_the_domains_as_a_share_of_the_pure_host's": 0.994, "wall's_area_in_the_cell_Å2": 90.2, "pure_host's_wall_energy_mJ_per_m2": 257, "bonds_and_charges": {"about": "An ion's neighbours are the counter-ions within 1.27 times the mean of its three shortest bonds.", "in_a_single_domain": {"Al": {"ions_by_number_of_neighbours": {"4": 99}, "shortest_mean_longest_bond_Å": [1.839, 1.884, 1.977], "least_and_most_Bader_charge": [2.49, 2.51]}, "N": {"least_and_most_Bader_charge": [-2.51, -2.26]}, "B": {"ions_by_number_of_neighbours": {"4": 9}, "shortest_mean_longest_bond_Å": [1.602, 1.668, 1.772], "least_and_most_Bader_charge": [2.16, 2.21]}}, "within_2.9_Å_of_the_walls": {"Al": {"ions_by_number_of_neighbours": {"4": 44}, "shortest_mean_longest_bond_Å": [1.827, 1.878, 1.954], "least_and_most_Bader_charge": [2.49, 2.51]}, "N": {"least_and_most_Bader_charge": [-2.52, -2.4]}, "B": {"ions_by_number_of_neighbours": {"4": 4}, "shortest_mean_longest_bond_Å": [1.619, 1.653, 1.714], "least_and_most_Bader_charge": [2.2, 2.21]}}}}, "gap_on_the_k-mesh,_which_misses_Γ,_in_a_single_domain_and_with_the_walls_eV": {"r²SCAN+rVV10": [5.47, 5.39], "HSE06": [6.24, 6.16]}, "structure_in_r²SCAN+rVV10": {"about": "The atoms within 2.9 Å of the plane where the domains were joined, in Å.", "cell": [[9.818, 0.0, 0.0], [0.0, 9.185, 0.0], [0.034, 1.517, 23.914]], "atoms": ["Al -0.388 6.132 -1.756", "N 2.659 6.130 -1.776", "Al -0.414 0.059 -1.757", "N 2.713 0.028 -1.796", "Al -0.435 3.019 -1.740", "N 2.713 3.057 -1.768", "Al 4.532 6.112 -1.707", "N 7.551 6.120 -1.744", "Al 4.577 0.063 -1.838", "N 7.489 0.196 -1.699", "Al 4.578 3.045 -1.736", "N 7.466 2.897 -1.671", "Al 2.119 7.687 -0.930", "N 0.190 7.689 -0.915", "Al 2.114 1.535 -0.919", "N 0.243 1.537 -0.896", "Al 2.094 4.584 -0.930", "N 0.160 4.576 -0.920", "Al 7.000 7.720 -0.924", "N 5.096 7.705 -0.932", "B 6.913 1.535 -0.917", "N 5.282 1.522 -0.938", "Al 6.957 4.554 -0.872", "N 5.071 4.585 -0.734", "Al 0.322 7.671 0.949", "N 2.267 7.676 0.938", "Al 0.327 1.534 0.950", "N 2.274 1.533 0.938", "Al 0.313 4.590 0.938", "N 2.180 4.590 0.917", "Al 5.227 7.655 0.960", "N 7.118 7.662 0.917", "Al 5.287 1.570 0.928", "N 7.171 1.537 0.710", "B 5.326 4.592 0.938", "N 6.953 4.597 0.974", "Al 2.853 9.207 1.842", "N -0.281 9.197 1.819", "Al 2.864 3.100 1.744", "N -0.276 3.067 1.794", "Al 2.850 6.088 1.731", "N -0.274 6.123 1.779", "Al 7.652 9.215 1.736", "N 4.755 9.235 2.000", "Al 7.667 3.050 1.719", "N 4.759 3.229 1.682", "Al 7.667 6.123 1.766", "N 4.743 5.952 1.658"]}, "run_times": ["r²SCAN+rVV10 relaxation of the unit cell, with starts or steps proposed by the learned potential PET-MAD, and its Berry phases (4 atoms): 26 s on 8 vCPUs (AMD EPYC).", "r²SCAN+rVV10 relaxations and elastic bands of a clean wall in the DFT code, with starts or steps proposed by the learned potential PET-MAD (36 atoms): 259 s on 8 vCPUs (AMD EPYC).", "r²SCAN+rVV10 single points, with a search for lower electronic states (36 atoms): 39 s on 8 vCPUs (AMD EPYC).", "r²SCAN+rVV10 relaxations of the alloy's two single domains, in the DFT code, with starts or steps proposed by the learned potential PET-MAD (216 atoms): 262 s on 16 vCPUs (AMD EPYC).", "r²SCAN+rVV10 relaxations of the alloy with the wall at one place, in the DFT code, with starts or steps proposed by the learned potential PET-MAD, 5 runs (216 atoms): 121 to 168 s each on 16 vCPUs (AMD EPYC).", "r²SCAN+rVV10 elastic bands of one step of the wall, in the DFT code, with starts or steps proposed by the learned potential PET-MAD, 3 runs (216 atoms): 720 to 1,585 s each on 16 vCPUs (AMD EPYC).", "r²SCAN+rVV10 single points, with a search for lower electronic states (216 atoms): 259 s on 16 vCPUs (AMD EPYC).", "r²SCAN relaxation of the unit cell, with starts or steps proposed by the learned potential PET-MAD, and its Berry phases (4 atoms): 22 s on 8 vCPUs (AMD EPYC).", "r²SCAN single points, with a search for lower electronic states (216 atoms): 220 s on 16 vCPUs (AMD EPYC).", "PBEsol relaxation of the unit cell, with starts or steps proposed by the learned potential PET-MAD, and its Berry phases (4 atoms): 20 s on 8 vCPUs (AMD EPYC).", "PBEsol single points, with a search for lower electronic states (216 atoms): 193 s on 16 vCPUs (AMD EPYC).", "LDA relaxation of the unit cell, with starts or steps proposed by the learned potential PET-MAD, and its Berry phases (4 atoms): 17 s on 8 vCPUs (AMD EPYC).", "LDA single points, with a search for lower electronic states (216 atoms): 240 s on 16 vCPUs (AMD EPYC).", "HSE06 relaxation of the unit cell, with starts or steps proposed by the learned potential PET-MAD (4 atoms): 19 s on 8 vCPUs (AMD EPYC).", "HSE06 single points, with a search for lower electronic states (216 atoms): 109 s on one H200."]}